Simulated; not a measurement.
{"series": "A molecule breaks one of its bonds on a bare surface (the surface: bare IrO₂(110))", "what_changes": "the etchant", "about": "These values are gathered from the members' own records, and the series may have further members that aren't given here. A pair of members is compared in the methods that have both. The methods disagree on it if two put it in opposite orders, each by more than any stated margin, and it's otherwise too close to tell if one is within that margin. Signs are counted likewise. A percentage is null where the mean size is within the margin. Agreement between methods doesn't show that they're right.", "quantities": [{"quantity": "the barrier from the lowest earlier minimum on the surface to the saddle, in eV", "methods_and_checks": ["Plane-wave PAW DFT on slabs in the DFT code, with no zero-point terms. A learned potential proposed the structures, r²SCAN+rVV10 converged them, and any other method is a single point on those. This sort of step hasn't been checked against measurements. Where 17 saddles from the same search were set against experiments, mostly for small molecules on silicon and metals, r²SCAN+rVV10's energy from the gas was off by 0.38 eV on average (70% of their mean size), and too low in 16. In a related check of 14 measured bonds of H, O, Cl and I atoms to metals, r²SCAN+rVV10 overbound by a mean 12% (28% in the four with a halogen), where RPBE erred by 5%. RPBE has no dispersion term, so can put a state that dispersion binds, as it does a large adsorbed molecule, far too high. The methods' agreement is therefore also counted without it."], "members": [{"member": "CCl₄", "note": "Its own record lists a doubt. Its path leads to CCl₃ (on 1 Ir) + Cl (on 1 Ir), in a form 3.08 eV above the lowest product found in r²SCAN+rVV10 (one with other fragments). The barrier to that one wasn't calculated.", "r²SCAN+rVV10": 0.2, "rev-vdW-DF2": 0.17, "RPBE": 0.06}, {"member": "CF₄", "note": "Its own record lists a doubt.", "r²SCAN+rVV10": 1.63, "rev-vdW-DF2": 1.36, "RPBE": 1.37}, {"member": "CHF₃", "note": "Its own record lists a doubt. DFT also followed a path whose top lies 0.64 eV lower. It was passed over for a side reaction or for its product, so there may be an easier way.", "r²SCAN+rVV10": 1.45, "rev-vdW-DF2": 1.16, "RPBE": 1.05}, {"member": "CH₃Cl", "note": "Its own record lists a doubt.", "r²SCAN+rVV10": 0.88, "rev-vdW-DF2": 0.9, "RPBE": 1.15}, {"member": "CH₃F", "note": "Its own record lists a doubt. ", "r²SCAN+rVV10": 1.48, "rev-vdW-DF2": 1.29, "RPBE": 1.27}, {"member": "ClF₃", "note": "A path with no barrier was found."}, {"member": "Cl₂", "note": "Its own record lists a doubt. Its saddle is very loose, or another motion's.", "r²SCAN+rVV10": 0.03, "rev-vdW-DF2": 0.04, "RPBE": 0.08}, {"member": "NF₃", "note": "A path with no barrier was found."}, {"member": "SF₆", "note": "Its own record lists a doubt.", "r²SCAN+rVV10": 0.16, "rev-vdW-DF2": 0.0, "RPBE": 0.14}, {"member": "XeF₂", "note": "A path with no barrier was found."}], "agreement": {"margin": 0.03, "all methods but RPBE": {"on_each_member's_sign": {"agree": 5, "disagree": 0, "too_close_to_tell": 2}, "on_each_pair's_order": {"agree": 19, "disagree": 1, "too_close_to_tell": 1}}, "all methods": {"on_each_member's_sign": {"agree": 5, "disagree": 0, "too_close_to_tell": 2}, "on_each_pair's_order": {"agree": 16, "disagree": 3, "too_close_to_tell": 2}}, "rev-vdW-DF2 against r²SCAN+rVV10": {"on_each_member's_sign": {"agree": 5, "disagree": 0, "too_close_to_tell": 2}, "on_each_pair's_order": {"agree": 19, "disagree": 1, "too_close_to_tell": 1}, "mean_difference": -0.13, "mean_absolute_difference_as_percent_of_the_mean_size": 16.6, "mean_absolute_difference_in_changes_between_members_as_percent_of_their_mean_size": 19.0}, "RPBE against r²SCAN+rVV10": {"on_each_member's_sign": {"agree": 6, "disagree": 0, "too_close_to_tell": 1}, "on_each_pair's_order": {"agree": 17, "disagree": 2, "too_close_to_tell": 2}, "mean_difference": -0.101, "mean_absolute_difference_as_percent_of_the_mean_size": 23.2, "mean_absolute_difference_in_changes_between_members_as_percent_of_their_mean_size": 32.5}}}, {"quantity": "the largest rise on the whole way from the reactants to the products, any desorption included, in eV", "methods_and_checks": ["Plane-wave PAW DFT on slabs in the DFT code, with no zero-point terms. A learned potential proposed the structures, r²SCAN+rVV10 converged them, and any other method is a single point on those. This sort of step hasn't been checked against measurements. Where 17 saddles from the same search were set against experiments, mostly for small molecules on silicon and metals, r²SCAN+rVV10's energy from the gas was off by 0.38 eV on average (70% of their mean size), and too low in 16. In a related check of 14 measured bonds of H, O, Cl and I atoms to metals, r²SCAN+rVV10 overbound by a mean 12% (28% in the four with a halogen), where RPBE erred by 5%. RPBE has no dispersion term, so can put a state that dispersion binds, as it does a large adsorbed molecule, far too high. The methods' agreement is therefore also counted without it."], "members": [{"member": "CCl₄", "note": "Its own record lists a doubt. Its path leads to CCl₃ (on 1 Ir) + Cl (on 1 Ir), in a form 3.08 eV above the lowest product found in r²SCAN+rVV10 (one with other fragments). The barrier to that one wasn't calculated.", "r²SCAN+rVV10": 0.2, "rev-vdW-DF2": 0.21, "RPBE": 0.06}, {"member": "CF₄", "note": "Its own record lists a doubt.", "r²SCAN+rVV10": 1.63, "rev-vdW-DF2": 1.36, "RPBE": 1.71}, {"member": "CHF₃", "note": "Its own record lists a doubt.", "r²SCAN+rVV10": 1.45, "rev-vdW-DF2": 1.16, "RPBE": 1.25}, {"member": "CH₃Cl", "note": "Its own record lists a doubt.", "r²SCAN+rVV10": 0.88, "rev-vdW-DF2": 0.9, "RPBE": 1.15}, {"member": "CH₃F", "note": "Its own record lists a doubt. ", "r²SCAN+rVV10": 1.48, "rev-vdW-DF2": 1.29, "RPBE": 1.27}, {"member": "ClF₃", "note": "No saddle was found. Its own record lists a doubt.", "r²SCAN+rVV10": 0.0}, {"member": "Cl₂", "note": "Its own record lists a doubt. Its saddle is very loose, or another motion's.", "r²SCAN+rVV10": 0.03, "rev-vdW-DF2": 0.04, "RPBE": 0.08}, {"member": "NF₃", "note": "A path with no barrier was found. The rise from the adsorbed complex is unknown."}, {"member": "SF₆", "note": "Its own record lists a doubt.", "r²SCAN+rVV10": 0.16, "rev-vdW-DF2": 0.0, "RPBE": 0.53}, {"member": "XeF₂", "note": "No saddle was found. Its own record lists a doubt.", "r²SCAN+rVV10": 0.0}], "agreement": {"margin": 0.03, "all methods but RPBE": {"on_each_member's_sign": {"agree": 5, "disagree": 0, "too_close_to_tell": 2}, "on_each_pair's_order": {"agree": 19, "disagree": 1, "too_close_to_tell": 1}}, "all methods": {"on_each_member's_sign": {"agree": 5, "disagree": 0, "too_close_to_tell": 2}, "on_each_pair's_order": {"agree": 17, "disagree": 2, "too_close_to_tell": 2}}, "rev-vdW-DF2 against r²SCAN+rVV10": {"on_each_member's_sign": {"agree": 5, "disagree": 0, "too_close_to_tell": 2}, "on_each_pair's_order": {"agree": 19, "disagree": 1, "too_close_to_tell": 1}, "mean_difference": -0.124, "mean_absolute_difference_as_percent_of_the_mean_size": 16.3, "mean_absolute_difference_in_changes_between_members_as_percent_of_their_mean_size": 19.4}, "RPBE against r²SCAN+rVV10": {"on_each_member's_sign": {"agree": 6, "disagree": 0, "too_close_to_tell": 1}, "on_each_pair's_order": {"agree": 18, "disagree": 1, "too_close_to_tell": 2}, "mean_difference": 0.0314, "mean_absolute_difference_as_percent_of_the_mean_size": 22.6, "mean_absolute_difference_in_changes_between_members_as_percent_of_their_mean_size": 33.4}}}, {"quantity": "the saddle's energy from the gas, in eV", "methods_and_checks": ["Plane-wave PAW DFT on slabs in the DFT code, with no zero-point terms. A learned potential proposed the structures, r²SCAN+rVV10 converged them, and any other method is a single point on those. This sort of step hasn't been checked against measurements. Where 17 saddles from the same search were set against experiments, mostly for small molecules on silicon and metals, r²SCAN+rVV10's energy from the gas was off by 0.38 eV on average (70% of their mean size), and too low in 16. In a related check of 14 measured bonds of H, O, Cl and I atoms to metals, r²SCAN+rVV10 overbound by a mean 12% (28% in the four with a halogen), where RPBE erred by 5%. RPBE has no dispersion term, so can put a state that dispersion binds, as it does a large adsorbed molecule, far too high. The methods' agreement is therefore also counted without it."], "members": [{"member": "CCl₄", "note": "Its own record lists a doubt. Its path leads to CCl₃ (on 1 Ir) + Cl (on 1 Ir), in a form 3.08 eV above the lowest product found in r²SCAN+rVV10 (one with other fragments). The barrier to that one wasn't calculated.", "r²SCAN+rVV10": -1.76, "rev-vdW-DF2": -1.46, "RPBE": -0.12}, {"member": "CF₄", "note": "Its own record lists a doubt.", "r²SCAN+rVV10": 1.01, "rev-vdW-DF2": 1.04, "RPBE": 1.71}, {"member": "CHF₃", "note": "Its own record lists a doubt.", "r²SCAN+rVV10": 0.46, "rev-vdW-DF2": 0.56, "RPBE": 1.25}, {"member": "CH₃Cl", "note": "Its own record lists a doubt.", "r²SCAN+rVV10": -0.73, "rev-vdW-DF2": -0.51, "RPBE": 0.57}, {"member": "CH₃F", "note": "Its own record lists a doubt. ", "r²SCAN+rVV10": 0.34, "rev-vdW-DF2": 0.4, "RPBE": 1.03}, {"member": "ClF₃", "note": "A path with no barrier was found."}, {"member": "Cl₂", "note": "Its own record lists a doubt. Its saddle is very loose, or another motion's.", "r²SCAN+rVV10": -1.58, "rev-vdW-DF2": -1.43, "RPBE": -0.65}, {"member": "NF₃", "note": "A path with no barrier was found."}, {"member": "SF₆", "note": "Its own record lists a doubt.", "r²SCAN+rVV10": -0.53, "rev-vdW-DF2": -0.39, "RPBE": 0.53}, {"member": "XeF₂", "note": "A path with no barrier was found."}], "agreement": {"margin": 0.03, "all methods but RPBE": {"on_each_member's_sign": {"agree": 7, "disagree": 0}, "on_each_pair's_order": {"agree": 20, "disagree": 0, "too_close_to_tell": 1}}, "all methods": {"on_each_member's_sign": {"agree": 5, "disagree": 2}, "on_each_pair's_order": {"agree": 19, "disagree": 2}}, "rev-vdW-DF2 against r²SCAN+rVV10": {"on_each_member's_sign": {"agree": 7, "disagree": 0}, "on_each_pair's_order": {"agree": 20, "disagree": 0, "too_close_to_tell": 1}, "mean_difference": 0.143, "mean_absolute_difference_as_percent_of_the_mean_size": 15.6, "mean_absolute_difference_in_changes_between_members_as_percent_of_their_mean_size": 8.8}, "RPBE against r²SCAN+rVV10": {"on_each_member's_sign": {"agree": 5, "disagree": 2}, "on_each_pair's_order": {"agree": 19, "disagree": 2}, "mean_difference": 1.02, "mean_absolute_difference_as_percent_of_the_mean_size": 110.9, "mean_absolute_difference_in_changes_between_members_as_percent_of_their_mean_size": 32.1}}}, {"quantity": "the adsorption energy, in eV", "methods_and_checks": ["Plane-wave PAW DFT on slabs in the DFT code, with no zero-point terms. A learned potential proposed the structures, r²SCAN+rVV10 converged them, and any other method is a single point on those. This sort of step hasn't been checked against measurements. Where 17 saddles from the same search were set against experiments, mostly for small molecules on silicon and metals, r²SCAN+rVV10's energy from the gas was off by 0.38 eV on average (70% of their mean size), and too low in 16. In a related check of 14 measured bonds of H, O, Cl and I atoms to metals, r²SCAN+rVV10 overbound by a mean 12% (28% in the four with a halogen), where RPBE erred by 5%. RPBE has no dispersion term, so can put a state that dispersion binds, as it does a large adsorbed molecule, far too high. The methods' agreement is therefore also counted without it."], "members": [{"member": "CCl₄", "note": "Its own record lists a doubt. ", "r²SCAN+rVV10": -1.96, "rev-vdW-DF2": -1.63, "RPBE": -0.18}, {"member": "CF₄", "note": "Its own record lists a doubt.", "r²SCAN+rVV10": -0.62, "rev-vdW-DF2": -0.33, "RPBE": 0.33}, {"member": "CHF₃", "note": "Its own record lists a doubt.", "r²SCAN+rVV10": -0.98, "rev-vdW-DF2": -0.6, "RPBE": 0.2}, {"member": "CH₃Cl", "note": "Its own record lists a doubt.", "r²SCAN+rVV10": -1.61, "rev-vdW-DF2": -1.4, "RPBE": -0.58}, {"member": "CH₃F", "note": "Its own record lists a doubt. ", "r²SCAN+rVV10": -1.13, "rev-vdW-DF2": -0.89, "RPBE": -0.24}, {"member": "Cl₂", "note": "Its own record lists a doubt.", "r²SCAN+rVV10": -1.61, "rev-vdW-DF2": -1.47, "RPBE": -0.73}, {"member": "NF₃", "note": "Its own record lists a doubt.", "r²SCAN+rVV10": -1.4, "rev-vdW-DF2": -1.09, "RPBE": -0.21}, {"member": "SF₆", "note": "Its own record lists a doubt.", "r²SCAN+rVV10": -0.69, "rev-vdW-DF2": -0.39, "RPBE": 0.39}], "agreement": {"margin": 0.03, "all methods but RPBE": {"on_each_member's_sign": {"agree": 8, "disagree": 0}, "on_each_pair's_order": {"agree": 27, "disagree": 0, "too_close_to_tell": 1}}, "all methods": {"on_each_member's_sign": {"agree": 5, "disagree": 3}, "on_each_pair's_order": {"agree": 21, "disagree": 4, "too_close_to_tell": 3}}, "rev-vdW-DF2 against r²SCAN+rVV10": {"on_each_member's_sign": {"agree": 8, "disagree": 0}, "on_each_pair's_order": {"agree": 27, "disagree": 0, "too_close_to_tell": 1}, "mean_difference": 0.275, "mean_absolute_difference_as_percent_of_the_mean_size": 22.0, "mean_absolute_difference_in_changes_between_members_as_percent_of_their_mean_size": 15.5}, "RPBE against r²SCAN+rVV10": {"on_each_member's_sign": {"agree": 5, "disagree": 3}, "on_each_pair's_order": {"agree": 21, "disagree": 4, "too_close_to_tell": 3}, "mean_difference": 1.12, "mean_absolute_difference_as_percent_of_the_mean_size": 89.8, "mean_absolute_difference_in_changes_between_members_as_percent_of_their_mean_size": 52.9}}}, {"quantity": "the reaction energy, in eV", "methods_and_checks": ["Plane-wave PAW DFT on slabs in the DFT code, with no zero-point terms. A learned potential proposed the structures, r²SCAN+rVV10 converged them, and any other method is a single point on those. This sort of step hasn't been checked against measurements. Where 17 saddles from the same search were set against experiments, mostly for small molecules on silicon and metals, r²SCAN+rVV10's energy from the gas was off by 0.38 eV on average (70% of their mean size), and too low in 16. In a related check of 14 measured bonds of H, O, Cl and I atoms to metals, r²SCAN+rVV10 overbound by a mean 12% (28% in the four with a halogen), where RPBE erred by 5%. RPBE has no dispersion term, so can put a state that dispersion binds, as it does a large adsorbed molecule, far too high. The methods' agreement is therefore also counted without it. A member's note names its product. In a plain one just one of the gas's bonds has parted, no halogen has taken the site of one of the surface's anions, and no two of those have bonded. A product that has reacted further can lie far lower, and so doesn't compare with plain ones."], "members": [{"member": "CCl₄", "note": "Its own record lists a doubt. The value isn't for a plain product, since two of the gas's bonds have parted. Its path ends as CCl₃ (on 1 Ir) + Cl (on 1 Ir), where the CCl₃ is held only through its Cl, with no bond from its C to the surface. It's to the lowest product found, which has other fragments than the path's end. The path's own is -1.82 eV in r²SCAN+rVV10. The lowest product found in which two of the gas's bonds have parted is CCl₂ (on 1 O) + 2 Cl (each on 1 Ir). The lowest product found with just one bond parted gives -2.54 eV in r²SCAN+rVV10, but has a poor site or pose, and from a better one its fragments parted further as DFT relaxed them.", "r²SCAN+rVV10": -4.9, "rev-vdW-DF2": -4.22, "RPBE": -2.81}, {"member": "CF₄", "note": "Its own record lists a doubt. Its path ends as CF₃ (on 1 Ir and 1 O) + F (on 1 Ir). It's to the lowest product found, which is at another bond or site than the path. The path's own is -2.41 eV in r²SCAN+rVV10. The lowest product found with no other bond of the gas parted is another form of CF₃ (on 1 Ir and 1 O) + F (on 1 Ir).", "r²SCAN+rVV10": -2.52, "rev-vdW-DF2": -2.01, "RPBE": -1.09}, {"member": "CHF₃", "note": "Its own record lists a doubt. Its path ends as CHF (on 1 O) + 2 F (each on 1 Ir). That has reacted further, for -2.69 eV in r²SCAN+rVV10, and the value is to the lowest product found that hasn't. The lowest product found with no other bond of the gas parted is CHF₂ (on 1 Ir and 1 O) + F (on 1 Ir).", "r²SCAN+rVV10": -2.67, "rev-vdW-DF2": -2.18, "RPBE": -1.24}, {"member": "CH₃Cl", "note": "Its own record lists a doubt. Its path ends as CH₃ (on 1 Ir) + Cl (on 1 Ir). It's to the lowest product found, which is at another bond or site than the path. The path's own is -2.54 eV in r²SCAN+rVV10. The lowest product found with no other bond of the gas parted is CH₃ (on 1 O) + Cl (on 1 Ir).", "r²SCAN+rVV10": -2.78, "rev-vdW-DF2": -2.46, "RPBE": -1.56}, {"member": "CH₃F", "note": "Its own record lists a doubt. Its path ends as CH₃ (on 1 O) + F (on 1 Ir).", "r²SCAN+rVV10": -2.49, "rev-vdW-DF2": -2.17, "RPBE": -1.49}, {"member": "ClF₃", "note": "Its own record lists a doubt. Its path ends as ClF (near the surface, with no covalent bond to it) + 2 F (each on 1 Ir). It's to the lowest product found, which is at another bond or site than the path. The path's own is -5.23 eV in r²SCAN+rVV10. The lowest product found with no other bond of the gas parted is ClF₂ (on 2 Ir) + F (on 1 Ir).", "r²SCAN+rVV10": -5.84, "rev-vdW-DF2": -5.23, "RPBE": -4.11}, {"member": "Cl₂", "note": "Its own record lists a doubt. Its path ends as 2 Cl (each on 1 Ir). It's to the lowest product found, which is at another bond or site than the path. The path's own is -4.19 eV in r²SCAN+rVV10. The lowest product found is another form of 2 Cl (each on 1 Ir).", "r²SCAN+rVV10": -4.34, "rev-vdW-DF2": -3.95, "RPBE": -3.11}, {"member": "NF₃", "note": "Its own record lists a doubt. Its path ends as F (on 1 Ir) + NF₂ (on 1 Ir).", "r²SCAN+rVV10": -3.55, "rev-vdW-DF2": -3.24, "RPBE": -2.38}, {"member": "SF₆", "note": "Its own record lists a doubt. Its path ends as 3 F (each on 1 Ir) + SF₃ (on 1 O). That has reacted further, for -4.23 eV in r²SCAN+rVV10, and the value is to the lowest product found that hasn't. The lowest product found with no other bond of the gas parted is F (on 1 Ir) + SF₅ (on 1 Ir and 1 O).", "r²SCAN+rVV10": -2.4, "rev-vdW-DF2": -1.9, "RPBE": -0.77}, {"member": "XeF₂", "note": "Its own record lists a doubt. Its path ends as F (on 1 Ir) + XeF (on 1 Ir by its Xe, 2.7 Å away).", "r²SCAN+rVV10": -2.87, "rev-vdW-DF2": -2.61, "RPBE": -1.92}], "agreement": {"margin": 0.03, "all methods but RPBE": {"on_each_member's_sign": {"agree": 10, "disagree": 0}, "on_each_pair's_order": {"agree": 43, "disagree": 0, "too_close_to_tell": 2}}, "all methods": {"on_each_member's_sign": {"agree": 10, "disagree": 0}, "on_each_pair's_order": {"agree": 42, "disagree": 2, "too_close_to_tell": 1}}, "rev-vdW-DF2 against r²SCAN+rVV10": {"on_each_member's_sign": {"agree": 10, "disagree": 0}, "on_each_pair's_order": {"agree": 43, "disagree": 0, "too_close_to_tell": 2}, "mean_difference": 0.439, "mean_absolute_difference_as_percent_of_the_mean_size": 12.8, "mean_absolute_difference_in_changes_between_members_as_percent_of_their_mean_size": 12.5}, "RPBE against r²SCAN+rVV10": {"on_each_member's_sign": {"agree": 10, "disagree": 0}, "on_each_pair's_order": {"agree": 42, "disagree": 2, "too_close_to_tell": 1}, "mean_difference": 1.39, "mean_absolute_difference_as_percent_of_the_mean_size": 40.4, "mean_absolute_difference_in_changes_between_members_as_percent_of_their_mean_size": 31.0}}}]}